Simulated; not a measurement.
{"formula": "TlSbO2", "space_group": "C2/c", "property": "spin–orbit splittings at the band edges", "method": {"name": "r²SCAN with spin–orbit coupling", "program": "dft", "known_error": "In our tests on 11 semiconductors with no atom heavier than tellurium, r²SCAN's split-off energies were typically 5% under the measured ones (in Carrier and Wei, arXiv:cond-mat/0403409), while its gaps are usually too narrow, and its spin splittings have had only one test against measurement (Sakano et al., arXiv:1205.3005)."}, "notes": ["The bands, and so the gap, were made self-consistent with spin–orbit coupling, with no atom moved.", "The crystal has an inversion, which with time reversal keeps every level twofold, so no band's spins are split.", "Coordinates of k are in the reciprocal axes of the conventional cell.", "The remaining notes are on the crystal's structure and ground state.", "The gap in r²SCAN+rVV10 is typically 20 to 30% too narrow, by our tests."], "structure": {"cell": {"a": 7.326, "b": 10.269, "c": 5.414, "beta": 128.6}, "sites": [["Tl", "4e", 0, 0.1462, 0.25], ["Sb", "4e", 0, 0.5888, 0.25], ["O", "8f", 0.2154, 0.4796, 0.2247]], "relaxed_in": "r²SCAN+rVV10", "starting_structure": "a calculated one, made by putting other elements into a structure from the Materials Project or the Crystallography Open Database and relaxing it with the learned potential PET-OMat"}, "values": {"r²SCAN_gap_without_the_coupling_eV": 1.39, "r²SCAN_gap_with_the_coupling_eV": 1.33, "valence_top_at": "near k = (0.17, 0, −0.08)", "conduction_bottom_at": "zone-boundary point k = (0, 1, 0)", "valence_spin_splitting_meV": 0, "valence_spin_splitting_coefficient_α_eV_Å": 0, "conduction_spin_splitting_meV": 0, "conduction_spin_splitting_coefficient_α_eV_Å": 0}, "ground_state": {"method": "r²SCAN+rVV10", "program": "dft", "energy_above_hull_meV_per_atom": 10, "magnetic_order": "none"}, "notes_on_the_results": {"notes": ["Without the coupling, neither edge is a threefold level that lies clear of the other bands, so no split-off energy is given.", "The remaining notes are on the crystal's structure and ground state.", "The crystal lies 10 meV per atom above another structure of this formula, one from our own calculations in space group Pbcm."]}, "run_times": {"this_property": ["r²SCAN single point, 2 runs (8 atoms): 9 s (60 k-points) and 18 s (245 k-points) on 4 vCPUs (Intel Xeon).", "r²SCAN single point with band energies, 3 runs (8 atoms, 60 k-points): from 10 s (bands at 16 k-points) to 21 s (bands at 120 k-points) on 4 vCPUs (Intel Xeon), summing to 42 s.", "r²SCAN+SOC single point with band energies (8 atoms, 60 k-points, with a search for the band edges over many further k-points): 8 s on 16 vCPUs (Intel Xeon).", "Together these used 6.7 vCPU-minutes."]}}